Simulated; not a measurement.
{"formula": "YbCl2", "space_group": "Pbca", "property": "relaxed structure and ground state", "method": {"name": "revPBE", "program": "dft", "in_general": "The crystal is relaxed with density functional theory in a plane-wave PAW code, using revPBE, a GGA functional, with spin. DFT starts from a learned potential's guess (PET-MAD or PET-OMat) where that lies near the starting structure, and from the starting structure too where the guess goes far. A few collinear magnetic orders are tried wherever a moment survives, and the relaxation keeps the starting symmetry unless such an order lowers it. All this is at 0 K, for perfectly ordered crystals, without zero-point energy, spin–orbit coupling, a Hubbard U or long-range dispersion forces."}, "notes": ["Yb's 4f electrons are in the valence. Functionals often place such levels poorly, and we haven't tested revPBE on them."], "structure": {"cell": {"a": 6.869, "b": 13.532, "c": 7.065}, "sites": [["Yb", "8c", 0.2324, 0.1137, 0.0443], ["Cl", "8c", 0.0003, 0.0256, 0.7391], ["Cl", "8c", 0.1328, 0.7105, 0.376]], "relaxed_in": "revPBE", "starting_structure": "a calculated one from the Materials Project", "before_relaxation": {"space_group": "Pbca", "cell": {"a": 6.635, "b": 13.047, "c": 6.851}, "sites": [["Yb", "8c", 0.2323, 0.1123, 0.0446], ["Cl", "8c", 0.0001, 0.0276, 0.7378], ["Cl", "8c", 0.1372, 0.7086, 0.379]]}}, "values": {"volume_Å3_per_atom": 27.36, "density_g_per_cm3": 4.94, "formation_energy_eV_per_atom": -2.169, "band_gap_eV": 0.88, "least_direct_gap_eV": 0.88, "magnetic_order": "none"}, "notes_on_the_results": {"notes": ["Relaxed YbCl₂: space group Pbca, 24 atoms in the primitive cell, 27.36 Å³ per atom, 4.94 g/cm³", "Neighbours: Yb has 7 Cl at 2.82 to 2.97 Å. Cl1 has 4 Yb (1 at 2.91, 1 at 2.93 and 2 at 2.97 Å). Cl2 has 3 Yb (1 at 2.82, 1 at 2.84 and 1 at 2.89 Å).", "DFT ends in this structure both from the starting structure and from a learned potential's guess.", "Formation energy: −2.169 eV per atom, from fcc Yb (space group Fm-3m) and Cl₂ molecules.", "Magnetism: no moments survive from a start with parallel spins.", "Band gap (revPBE): 0.88 eV, direct, at Γ. The valence bands are as high at the zone-boundary point k = (0.5, 0, 0), to within 0.01 eV. Here k is in the reciprocal axes of the conventional cell."]}, "run_times": {"this_calculation": ["revPBE single point, 4 runs (24 atoms): from 28 s (64 k-points) to 40 s (18 k-points, spin-polarised) on 4 vCPUs (AMD EPYC), summing to 2.2 min.", "revPBE relaxation (24 atoms, 36 k-points, 7 steps): 35 s on 16 vCPUs (AMD EPYC).", "revPBE relaxation, 2 runs (24 atoms, 18 k-points): 27 s (2 steps) and 64 s (4 steps) on 4 vCPUs (AMD EPYC).", "revPBE single point with band energies, 2 runs (24 atoms, 48 k-points): 11 s (bands at 18 k-points) and 22 s (bands at 72 k-points) on 16 vCPUs (AMD EPYC).", "Together these used 33 vCPU-minutes."]}}